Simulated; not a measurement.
{"material": "amorphous As₃₁Ge₂₈Se₂₅Te₁₆", "nominal_atomic_percent": {"As": 31.0, "Ge": 28.0, "Se": 25.0, "Te": 16.0}, "how_its_cells_were_made": "A learned potential (a NEP) cooled 6 melts of about 100 atoms (starting temperature 1200 K) at 0.7 K/ps, under 0.3 GPa, and another, PET-MAD, annealed them. VASP, in r²SCAN+rVV10 without spin, then relaxed each glass's atoms and volume at 0 K. The melts were cooled under a load, which was chosen to bring six trial glasses near their measured densities. So fast a quench leaves more disorder than a real glass has, and the composition may really crystallise or unmix.", "cell": "Number 5 of 6. One cell's values scatter about the glass's.", "atoms_in_the_cell": {"As": 30, "Ge": 27, "Se": 24, "Te": 16}, "structure": {"method": "A learned potential's quench, last relaxed in r²SCAN+rVV10 by our DFT code.", "cubic_cell_side_angstrom": 14.182, "positions_angstrom": {"As": [[9.01, 3.72, 4.76], [14.06, 2.96, 6.4], [10.84, 13.76, 10.17], [7.7, 8.71, 6.88], [11.93, 9.34, 2.96], [0.44, 9.79, 13.93], [5.71, 10.19, 6.42], [12.86, 2.85, 8.63], [8.45, 4.88, 8.32], [9.27, 10.51, 6.07], [8.55, 1.0, 0.19], [9.74, 2.46, 11.2], [11.75, 6.18, 13.59], [1.73, 1.62, 7.49], [10.07, 7.91, 12.96], [8.96, 2.78, 7.07], [2.93, 11.49, 8.72], [8.78, 7.06, 4.46], [0.28, 13.46, 1.19], [11.32, 2.71, 13.25], [2.16, 0.51, 0.12], [11.44, 10.2, 7.23], [10.97, 0.59, 0.36], [3.41, 3.12, 6.57], [10.11, 4.73, 10.22], [6.79, 1.65, 6.49], [0.83, 11.65, 7.26], [6.97, 7.74, 10.89], [2.95, 4.36, 3.11], [12.92, 10.34, 10.56]], "Ge": [[3.11, 1.86, 4.3], [5.28, 2.55, 8.12], [3.69, 11.74, 12.78], [11.67, 8.32, 11.12], [7.03, 13.65, 11.59], [12.29, 0.39, 8.26], [8.72, 6.23, 11.74], [1.61, 4.85, 6.74], [11.89, 0.3, 5.77], [6.7, 8.17, 1.94], [11.15, 6.27, 4.72], [6.53, 4.08, 9.61], [9.64, 9.28, 3.93], [1.92, 5.28, 0.99], [0.8, 2.23, 13.13], [9.29, 1.39, 3.93], [7.41, 3.14, 11.76], [1.75, 12.59, 5.07], [3.97, 6.21, 4.35], [4.52, 13.06, 7.72], [1.0, 3.03, 9.41], [1.6, 11.37, 1.36], [3.63, 8.13, 0.36], [11.01, 11.43, 9.4], [8.45, 8.71, 9.2], [6.59, 3.45, 4.84], [12.38, 7.19, 1.6]], "Se": [[3.94, 9.45, 7.97], [6.01, 8.41, 13.9], [4.74, 8.25, 3.4], [9.49, 14.01, 5.68], [12.64, 8.18, 4.91], [2.23, 6.97, 5.79], [4.45, 0.64, 9.31], [9.02, 10.62, 10.51], [3.49, 5.8, 13.56], [3.95, 11.71, 0.95], [2.27, 13.54, 12.19], [6.64, 12.02, 7.67], [0.09, 13.25, 8.93], [0.08, 3.82, 0.58], [8.55, 13.03, 13.3], [11.54, 4.91, 6.51], [13.35, 6.79, 11.91], [11.67, 5.19, 2.67], [2.24, 3.08, 11.47], [8.26, 6.4, 2.18], [13.02, 1.55, 11.96], [1.52, 5.35, 9.03], [5.67, 5.43, 5.84], [7.58, 4.87, 13.37]], "Te": [[12.94, 11.57, 12.86], [8.36, 0.08, 9.35], [12.47, 11.92, 5.4], [5.11, 6.22, 9.92], [11.54, 1.68, 2.65], [0.43, 0.19, 3.63], [1.63, 10.35, 3.74], [7.46, 0.28, 2.47], [5.69, 11.45, 11.19], [5.62, 1.42, 12.61], [2.42, 9.49, 12.21], [10.77, 7.5, 8.77], [0.79, 7.25, 2.22], [5.14, 2.92, 2.62], [4.25, 13.47, 5.13], [7.79, 10.44, 2.53]]}}, "density": {"method": "The volume that VASP's r²SCAN+rVV10 gave after the learned potential's quench.", "known_error": "It was about 4% under the measured density in 32 chalcogenide glasses and films.", "g_per_cm3": 4.74}, "thermal_conductivity": {"method": "Calculated by the harmonic theory of Allen and Feldman, in r²SCAN+rVV10 without spin, by our plane-wave PAW DFT code. That relaxed the cell's atoms again at its volume, to 0.003 eV/Å, and found its force constants by perturbation theory, at 300 eV and Γ. They were interpolated to 4×4×4 wavevectors, with the long-ranged forces of the Born charges. A mode's diffusivity sums its couplings to the others by the heat flux, and we gave that sum's delta function a Gaussian's standard deviation of 0.42 meV, which is four spacings of the lower half of the modes. The modes have Bose–Einstein statistics, and the structure is frozen at every temperature. Anharmonicity, the long free paths of sound waves, any electrons' heat and a film's interfaces are left out.", "known_error": "It usually reads low, and it failed its check on changes. For about 35 chalcogenide glasses and films at room temperature, it gave a median of about 0.75 of the measured value, and 0.6 to 1.15 for eight in ten. Most bulk selenides read about 0.7, as did Ge₂Sb₂Te₅, the best-measured film, while one laboratory's films and two Te-rich glasses mostly read high. It followed the changes among bulk Ge–Ga–Se glasses, but among like tellurides it did worse than assuming none. Other temperatures are unchecked, and many such glasses soften or crystallise below 600 K.", "at_300_k_w_per_m_k": 0.149, "along_x_y_and_z_at_300_k_w_per_m_k": [0.157, 0.137, 0.153], "by_temperature_w_per_m_k": {"100 K": 0.135, "150 K": 0.143, "200 K": 0.146, "250 K": 0.148, "300 K": 0.149, "400 K": 0.15, "500 K": 0.15, "600 K": 0.151}}, "dielectric_response": {"method": "Perturbation theory in r²SCAN+rVV10 by our DFT code, on one shifted k-point, with the ions' part from the harmonic modes at Γ. One soft mode can dominate that part in a cell.", "known_error": "These weren't checked against measurements, and defect levels in a quenched cell's gap can inflate them. In 99 chalcogenide cells the electronic constant was a median 6% above that of a method in VASP, and the static one 9%. In this cell, the program warned that the k-points may be too few for this response.", "electronic_dielectric_constant": 10.9, "static_dielectric_constant": 15.0, "mean_born_charges_e": {"As": 0.13, "Ge": 1.97, "Se": -1.6, "Te": -1.19}}, "run_times": ["r²SCAN+rVV10 relaxation, perturbation theory with a field and Allen–Feldman sums in our DFT code (97 atoms): 1,000 s on 16 vCPUs (AMD EPYC)."]}